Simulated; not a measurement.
{"material": "amorphous Hf₀.₇In₀.₃O₁.₈₅ on 4H-SiC", "family": "amorphous insulators on GaN and silicon carbide", "design": {"channel": "4H-SiC", "host": "Hf", "guest": "In", "share": 0.3, "nitrogen": 0}, "what": "one periodic stack of amorphous Hf₀.₇In₀.₃O₁.₈₅ and 4H-SiC(0001), with two interfaces", "formula": "Hf24In10C120H24O75Si120", "method": "Quenched from the melt with the learned potential PET-MAD, and partly relaxed in r²SCAN with the channel's inner planes held. The barriers use this stack's line-up, HSE06 edges for the channel, and dielectric-dependent PBE0 edges for the vibrating glass. The channel is two mirrored halves, whose backs are capped with hydrogen and face each other across a gap.", "check_against_measurements": {"summary": "Barriers for holes were compared with 18 photoemission values from three groups, mostly of simple oxides on GaN. A change of insulator within one group's values was 0.63 eV off, against 1.03 eV for predicting no change, but among the metal oxides alone it was hardly better than predicting no change. Barriers for electrons failed the same check (1.6 eV off, no better than no change), and oxynitrides, the interface's own dipole and the other properties are unchecked.", "properties": {"barrier for holes": {"bar": "missed, with an error in a change of 0.63 eV, where 0.5 was allowed and predicting no change gives 1.03", "least_change_taken_as_resolved": "0.65 eV"}}, "failed": {"barrier for electrons": "an error in a change of 1.63 eV, against a bar of 0.50 and 1.60 for predicting no change"}}, "known_limit": "Against 12 measured cases on GaN and SiC, ten of this method's conduction edges were within about 0.8 eV, as often high as low. MgO's was about 3 eV too low, and that of an oxide of Al and Ti 1.5 eV too high. So a change in the barrier for electrons between insulators was no better than predicting none.", "caveats": ["By our own rule, a cell is partly crystallised if its cations' strongest Bragg peak is over half a perfect crystal's. Glassy ones have 0.15 to 0.4 of it, and some lie between.", "The hybrid's gaps of these glasses can miss those of real films by about 2 eV either way. Silica's is 9.9 eV against a measured 8.9 (Afanas'ev and Stesmans, 2000), and MgO's barriers on GaN are 2.3 eV for holes and 0.1 for electrons, against a measured 1.2 and 2.8 (Supardan and colleagues, 2019)."], "against_photoemission": "This very pair wasn't compared. In the check's HfO₂ on 4H-SiC, the insulator's conduction edge over the channel's valence edge is 0.23 eV above one group's measured value, and the barrier for holes is 0.57 eV above one group's measured value. This design may miss by another amount.", "quench_ps": 13.8, "partly_crystallised": false, "strongest_bragg_peak_of_the_cations": 0.273, "barriers_ev": {"electrons": -0.532, "holes": 2.271}, "r2scan_gap_at_one_k_point_ev": 1.67, "largest_force_left_ev_angstrom": 0.073, "structure_from_learned_potential": {"lattice_angstrom": [[9.228, 5.328, 0.0], [-9.228, 5.328, 0.0], [0.0, 0.0, 43.922]], "sites_fractional": [["Si", 0.0006, 0.502, 0.6259], ["Si", 0.1691, 0.8397, 0.6248], ["Si", 0.0017, 0.0025, 0.6264], ["Si", 0.168, 0.3376, 0.6253], ["Si", 0.3351, 0.6704, 0.6237], ["Si", 0.3342, 0.1693, 0.6244], ["Si", 0.5015, 0.5021, 0.6247], ["Si", 0.6692, 0.8356, 0.6235], ["Si", 0.5011, 0.0081, 0.624], ["Si", 0.6693, 0.3383, 0.6238], ["Si", 0.8361, 0.6703, 0.6243], ["Si", 0.8358, 0.1688, 0.6256], ["C", 0.1674, 0.6699, 0.6109], ["C", 0.3345, 0.0047, 0.6092], ["C", 0.1668, 0.1691, 0.611], ["C", 0.3354, 0.5029, 0.6101], ["C", 0.5022, 0.8383, 0.6101], ["C", 0.5008, 0.336, 0.61], ["C", 0.6669, 0.6679, 0.6097], ["C", 0.8362, 0.0028, 0.6107], ["C", 0.6709, 0.1717, 0.6101], ["C", 0.8357, 0.5037, 0.6099], ["C", 0.0014, 0.8377, 0.6102], ["C", 0.0011, 0.3353, 0.6105], ["Si", 0.1664, 0.667, 0.5673], ["Si", 0.3333, 0.0008, 0.5667], ["Si", 0.1661, 0.1667, 0.5674], ["Si", 0.3336, 0.5003, 0.5669], ["Si", 0.5002, 0.8341, 0.5669], ["Si", 0.4999, 0.3337, 0.5668], ["Si", 0.6664, 0.6665, 0.5668], ["Si", 0.8344, 0.0008, 0.5672], ["Si", 0.6678, 0.1677, 0.567], ["Si", 0.834, 0.5006, 0.567], ["Si", 0.0002, 0.8345, 0.5672], ["Si", 1.0, 0.3335, 0.5674], ["C", 0.1667, 0.5, 0.5524], ["C", 0.3333, 0.8333, 0.5524], ["C", 0.1667, 1.0, 0.5524], ["C", 0.3333, 0.3333, 0.5524], ["C", 0.5, 0.6667, 0.5524], ["C", 0.5, 0.1667, 0.5524], ["C", 0.6667, 0.5, 0.5524], ["C", 0.8333, 0.8333, 0.5524], ["C", 0.6667, 1.0, 0.5524], ["C", 0.8333, 0.3333, 0.5524], ["C", 0.0, 0.6667, 0.5524], ["C", 0.0, 0.1667, 0.5524], ["Si", 0.1667, 0.5, 0.5093], ["Si", 0.3333, 0.8333, 0.5093], ["Si", 0.1667, 1.0, 0.5093], ["Si", 0.3333, 0.3333, 0.5093], ["Si", 0.5, 0.6667, 0.5093], ["Si", 0.5, 0.1667, 0.5093], ["Si", 0.6667, 0.5, 0.5093], ["Si", 0.8333, 0.8333, 0.5093], ["Si", 0.6667, 1.0, 0.5093], ["Si", 0.8333, 0.3333, 0.5093], ["Si", 0.0, 0.6667, 0.5093], ["Si", 0.0, 0.1667, 0.5093], ["C", 0.1667, 0.6667, 0.4949], ["C", 0.3333, 0.0, 0.4949], ["C", 0.1667, 0.1667, 0.4949], ["C", 0.3333, 0.5, 0.4949], ["C", 0.5, 0.8333, 0.4949], ["C", 0.5, 0.3333, 0.4949], ["C", 0.6667, 0.6667, 0.4949], ["C", 0.8333, 0.0, 0.4949], ["C", 0.6667, 0.1667, 0.4949], ["C", 0.8333, 0.5, 0.4949], ["C", 0.0, 0.8333, 0.4949], ["C", 0.0, 0.3333, 0.4949], ["Si", 0.1667, 0.6667, 0.4519], ["Si", 0.3333, 0.0, 0.4519], ["Si", 0.1667, 0.1667, 0.4519], ["Si", 0.3333, 0.5, 0.4519], ["Si", 0.5, 0.8333, 0.4519], ["Si", 0.5, 0.3333, 0.4519], ["Si", 0.6667, 0.6667, 0.4519], ["Si", 0.8333, 0.0, 0.4519], ["Si", 0.6667, 0.1667, 0.4519], ["Si", 0.8333, 0.5, 0.4519], ["Si", 0.0, 0.8333, 0.4519], ["Si", 0.0, 0.3333, 0.4519], ["C", 1.0, 0.5, 0.4377], ["C", 0.1667, 0.8333, 0.4377], ["C", 0.0, 0.0, 0.4377], ["C", 0.1667, 0.3333, 0.4377], ["C", 0.3333, 0.6667, 0.4377], ["C", 0.3333, 0.1667, 0.4377], ["C", 0.5, 0.5, 0.4377], ["C", 0.6667, 0.8333, 0.4377], ["C", 0.5, 1.0, 0.4377], ["C", 0.6667, 0.3333, 0.4377], ["C", 0.8333, 0.6667, 0.4377], ["C", 0.8333, 0.1667, 0.4377], ["Si", 1.0, 0.5, 0.3946], ["Si", 0.1667, 0.8333, 0.3946], ["Si", 0.0, 0.0, 0.3946], ["Si", 0.1667, 0.3333, 0.3946], ["Si", 0.3333, 0.6667, 0.3946], ["Si", 0.3333, 0.1667, 0.3946], ["Si", 0.5, 0.5, 0.3946], ["Si", 0.6667, 0.8333, 0.3946], ["Si", 0.5, 1.0, 0.3946], ["Si", 0.6667, 0.3333, 0.3946], ["Si", 0.8333, 0.6667, 0.3946], ["Si", 0.8333, 0.1667, 0.3946], ["C", 0.1667, 0.6667, 0.3803], ["C", 0.3333, 0.0, 0.3803], ["C", 0.1667, 0.1667, 0.3803], ["C", 0.3333, 0.5, 0.3803], ["C", 0.5, 0.8333, 0.3803], ["C", 0.5, 0.3333, 0.3803], ["C", 0.6667, 0.6667, 0.3803], ["C", 0.8333, 0.0, 0.3803], ["C", 0.6667, 0.1667, 0.3803], ["C", 0.8333, 0.5, 0.3803], ["C", 0.0, 0.8333, 0.3803], ["C", 0.0, 0.3333, 0.3803], ["H", 0.1667, 0.6667, 0.3559], ["H", 0.3333, 0.0, 0.3559], ["H", 0.1667, 0.1667, 0.3559], ["H", 0.3333, 0.5, 0.3559], ["H", 0.5, 0.8333, 0.3559], ["H", 0.5, 0.3333, 0.3559], ["H", 0.6667, 0.6667, 0.3559], ["H", 0.8333, 0.0, 0.3559], ["H", 0.6667, 0.1667, 0.3559], ["H", 0.8333, 0.5, 0.3559], ["H", 0.0, 0.8333, 0.3559], ["H", 0.0, 0.3333, 0.3559], ["Si", 0.9994, 0.5, 0.0008], ["Si", 0.1659, 0.835, 0.0011], ["Si", 0.0008, 0.9996, 0.0001], ["Si", 0.1646, 0.3326, 0.9996], ["Si", 0.3327, 0.6692, 0.9993], ["Si", 0.3332, 0.169, 0.9997], ["Si", 0.5009, 0.5018, 0.9992], ["Si", 0.6638, 0.8347, 0.9998], ["Si", 0.5009, 0.0029, 0.9999], ["Si", 0.6676, 0.3344, 0.9996], ["Si", 0.8354, 0.6698, 0.9997], ["Si", 0.8308, 0.166, 0.0013], ["C", 0.1669, 0.667, 0.0144], ["C", 0.334, 0.0028, 0.0139], ["C", 0.1666, 0.1684, 0.0142], ["C", 0.3329, 0.5012, 0.0127], ["C", 0.4981, 0.8339, 0.0141], ["C", 0.5, 0.3355, 0.0137], ["C", 0.6658, 0.6682, 0.0136], ["C", 0.8322, 0.9987, 0.0139], ["C", 0.6658, 0.1676, 0.0149], ["C", 0.8342, 0.5017, 0.0141], ["C", 0.0004, 0.8348, 0.0151], ["C", 0.9999, 0.3336, 0.0146], ["Si", 0.1668, 0.6666, 0.0574], ["Si", 0.3336, 0.0008, 0.0571], ["Si", 0.1667, 0.167, 0.0572], ["Si", 0.3333, 0.5002, 0.0568], ["Si", 0.4995, 0.8333, 0.0572], ["Si", 0.5, 0.3338, 0.057], ["Si", 0.6664, 0.6668, 0.057], ["Si", 0.833, 0.9993, 0.0572], ["Si", 0.6663, 0.1668, 0.0574], ["Si", 0.8336, 0.5003, 0.0571], ["Si", 0.0, 0.8336, 0.0575], ["Si", 0.0001, 0.3335, 0.0575], ["C", 0.1667, 0.5, 0.0715], ["C", 0.3333, 0.8333, 0.0715], ["C", 0.1667, 1.0, 0.0715], ["C", 0.3333, 0.3333, 0.0715], ["C", 0.5, 0.6667, 0.0715], ["C", 0.5, 0.1667, 0.0715], ["C", 0.6667, 0.5, 0.0715], ["C", 0.8333, 0.8333, 0.0715], ["C", 0.6667, 1.0, 0.0715], ["C", 0.8333, 0.3333, 0.0715], ["C", 0.0, 0.6667, 0.0715], ["C", 0.0, 0.1667, 0.0715], ["Si", 0.1667, 0.5, 0.1147], ["Si", 0.3333, 0.8333, 0.1147], ["Si", 0.1667, 1.0, 0.1147], ["Si", 0.3333, 0.3333, 0.1147], ["Si", 0.5, 0.6667, 0.1147], ["Si", 0.5, 0.1667, 0.1147], ["Si", 0.6667, 0.5, 0.1147], ["Si", 0.8333, 0.8333, 0.1147], ["Si", 0.6667, 1.0, 0.1147], ["Si", 0.8333, 0.3333, 0.1147], ["Si", 0.0, 0.6667, 0.1147], ["Si", 0.0, 0.1667, 0.1147], ["C", 0.1667, 0.6667, 0.129], ["C", 0.3333, 0.0, 0.129], ["C", 0.1667, 0.1667, 0.129], ["C", 0.3333, 0.5, 0.129], ["C", 0.5, 0.8333, 0.129], ["C", 0.5, 0.3333, 0.129], ["C", 0.6667, 0.6667, 0.129], ["C", 0.8333, 0.0, 0.129], ["C", 0.6667, 0.1667, 0.129], ["C", 0.8333, 0.5, 0.129], ["C", 0.0, 0.8333, 0.129], ["C", 0.0, 0.3333, 0.129], ["Si", 0.1667, 0.6667, 0.172], ["Si", 0.3333, 0.0, 0.172], ["Si", 0.1667, 0.1667, 0.172], ["Si", 0.3333, 0.5, 0.172], ["Si", 0.5, 0.8333, 0.172], ["Si", 0.5, 0.3333, 0.172], ["Si", 0.6667, 0.6667, 0.172], ["Si", 0.8333, 0.0, 0.172], ["Si", 0.6667, 0.1667, 0.172], ["Si", 0.8333, 0.5, 0.172], ["Si", 0.0, 0.8333, 0.172], ["Si", 0.0, 0.3333, 0.172], ["C", 1.0, 0.5, 0.1862], ["C", 0.1667, 0.8333, 0.1862], ["C", 0.0, 0.0, 0.1862], ["C", 0.1667, 0.3333, 0.1862], ["C", 0.3333, 0.6667, 0.1862], ["C", 0.3333, 0.1667, 0.1862], ["C", 0.5, 0.5, 0.1862], ["C", 0.6667, 0.8333, 0.1862], ["C", 0.5, 1.0, 0.1862], ["C", 0.6667, 0.3333, 0.1862], ["C", 0.8333, 0.6667, 0.1862], ["C", 0.8333, 0.1667, 0.1862], ["Si", 1.0, 0.5, 0.2293], ["Si", 0.1667, 0.8333, 0.2293], ["Si", 0.0, 0.0, 0.2293], ["Si", 0.1667, 0.3333, 0.2293], ["Si", 0.3333, 0.6667, 0.2293], ["Si", 0.3333, 0.1667, 0.2293], ["Si", 0.5, 0.5, 0.2293], ["Si", 0.6667, 0.8333, 0.2293], ["Si", 0.5, 1.0, 0.2293], ["Si", 0.6667, 0.3333, 0.2293], ["Si", 0.8333, 0.6667, 0.2293], ["Si", 0.8333, 0.1667, 0.2293], ["C", 0.1667, 0.6667, 0.2437], ["C", 0.3333, 0.0, 0.2437], ["C", 0.1667, 0.1667, 0.2437], ["C", 0.3333, 0.5, 0.2437], ["C", 0.5, 0.8333, 0.2437], ["C", 0.5, 0.3333, 0.2437], ["C", 0.6667, 0.6667, 0.2437], ["C", 0.8333, 0.0, 0.2437], ["C", 0.6667, 0.1667, 0.2437], ["C", 0.8333, 0.5, 0.2437], ["C", 0.0, 0.8333, 0.2437], ["C", 0.0, 0.3333, 0.2437], ["H", 0.1667, 0.6667, 0.268], ["H", 0.3333, 0.0, 0.268], ["H", 0.1667, 0.1667, 0.268], ["H", 0.3333, 0.5, 0.268], ["H", 0.5, 0.8333, 0.268], ["H", 0.5, 0.3333, 0.268], ["H", 0.6667, 0.6667, 0.268], ["H", 0.8333, 0.0, 0.268], ["H", 0.6667, 0.1667, 0.268], ["H", 0.8333, 0.5, 0.268], ["H", 0.0, 0.8333, 0.268], ["H", 0.0, 0.3333, 0.268], ["O", 0.8239, 0.8364, 0.8938], ["Hf", 0.9709, 0.6288, 0.812], ["O", 0.9288, 0.2735, 0.7905], ["O", 0.669, 0.3325, 0.9632], ["O", 0.5009, 0.2029, 0.8952], ["O", 0.6722, 0.8339, 0.6612], ["Hf", 0.0876, 0.2493, 0.8113], ["O", 0.4904, 0.3422, 0.7759], ["O", 0.0042, 0.7982, 0.8462], ["O", 0.3255, 0.3162, 0.911], ["Hf", 0.0822, 0.9705, 0.8158], ["O", 0.8308, 0.6761, 0.6611], ["O", 0.5033, 0.4991, 0.6632], ["Hf", 0.4602, 0.1655, 0.804], ["O", 0.1443, 0.4963, 0.9112], ["O", 0.158, 0.3302, 0.9612], ["O", 0.2918, 0.0119, 0.8394], ["O", 0.3374, 0.1744, 0.6623], ["O", 0.852, 0.4903, 0.8529], ["Hf", 0.173, 0.9918, 0.6936], ["In", 0.5086, 0.8635, 0.6845], ["O", 0.4486, 0.5966, 0.8306], ["In", 0.5311, 0.3357, 0.9322], ["In", 0.2264, 0.7955, 0.7549], ["Hf", 0.56, 0.0734, 0.742], ["O", 0.9974, 0.4976, 0.6626], ["O", 0.0942, 0.1063, 0.7223], ["Hf", 0.8697, 0.0447, 0.8765], ["O", 0.4846, 0.3282, 0.8368], ["O", 0.1625, 0.8253, 0.9642], ["O", 0.1905, 0.3493, 0.7718], ["O", 0.105, 0.1269, 0.8514], ["O", 0.0059, 0.0086, 0.6648], ["In", 0.3326, 0.5008, 0.9303], ["O", 0.2356, 0.1521, 0.795], ["O", 0.0747, 0.8133, 0.789], ["O", 0.5904, 0.6507, 0.7759], ["O", 0.3303, 0.6732, 0.9605], ["Hf", 0.6994, 0.6855, 0.6914], ["O", 0.681, 0.9882, 0.9002], ["O", 0.0074, 0.1652, 0.9116], ["O", 0.3645, 0.3783, 0.7159], ["O", 0.3301, 0.1761, 0.962], ["Hf", 0.8421, 0.6629, 0.8772], ["Hf", 0.2689, 0.2304, 0.7485], ["O", 0.4158, 0.8648, 0.7279], ["Hf", 0.9641, 0.3091, 0.9347], ["O", 0.7167, 0.9363, 0.8418], ["Hf", 0.5245, 0.8828, 0.9299], ["Hf", 0.5748, 0.5208, 0.8094], ["O", 0.3695, 0.7245, 0.7787], ["O", 0.8398, 0.6784, 0.9632], ["O", 0.0952, 0.5711, 0.7885], ["O", 0.2025, 0.5401, 0.7243], ["In", 0.7063, 0.425, 0.753], ["O", 0.503, 0.5066, 0.9605], ["Hf", 0.5027, 0.3151, 0.692], ["Hf", 0.1594, 0.116, 0.9314], ["O", 0.6072, 0.1415, 0.8332], ["Hf", 0.7488, 0.1054, 0.8082], ["O", 0.77, 0.5379, 0.7956], ["Hf", 0.57, 0.7545, 0.8609], ["Hf", 0.3071, 0.5057, 0.6919], ["O", 0.6799, 0.0064, 0.7157], ["Hf", 0.1448, 0.6809, 0.9345], ["In", 0.8441, 0.3492, 0.6908], ["O", 0.6652, 0.3412, 0.6613], ["O", 0.0095, 0.4978, 0.9625], ["O", 0.644, 0.9705, 0.7742], ["O", 0.5084, 0.68, 0.71], ["O", 0.6525, 0.2174, 0.7787], ["O", 0.9422, 0.2503, 0.7205], ["O", 0.1944, 0.0058, 0.8996], ["O", 0.3455, 0.6719, 0.6614], ["O", 0.1743, 0.8613, 0.6612], ["Hf", 0.2874, 0.6364, 0.8189], ["O", 0.6488, 0.8326, 0.9617], ["O", 0.6901, 0.6477, 0.8472], ["In", 0.0206, 0.437, 0.8673], ["O", 0.133, 0.6552, 0.8454], ["O", 0.3649, 0.1361, 0.7204], ["O", 0.8331, 0.171, 0.9644], ["O", 0.4989, 0.0185, 0.6607], ["O", 0.8997, 0.2119, 0.8485], ["In", 0.3221, 0.1979, 0.8691], ["O", 0.9057, 0.4754, 0.7362], ["O", 0.8109, 0.8546, 0.7172], ["O", 0.9414, 0.0329, 0.804], ["O", 0.8397, 0.1642, 0.6634], ["O", 0.4003, 0.794, 0.8522], ["O", 0.6916, 0.5296, 0.9074], ["O", 0.51, 0.6889, 0.9078], ["O", 0.8508, 0.3236, 0.9006], ["O", 0.0143, 0.0035, 0.9632], ["O", 0.0401, 0.702, 0.8995], ["Hf", 0.0401, 0.4099, 0.7513], ["O", 0.6525, 0.5064, 0.715], ["In", 0.7036, 0.702, 0.9345], ["In", 0.6801, 0.2863, 0.8688], ["Hf", 0.227, 0.8476, 0.8706], ["O", 0.3851, 0.0059, 0.7741], ["O", 0.6402, 0.2558, 0.7164], ["O", 0.5071, 0.9977, 0.9629], ["O", 0.1782, 0.3521, 0.6624], ["Hf", 0.891, 0.0587, 0.7001], ["Hf", 0.5458, 0.7769, 0.7523], ["O", 0.1712, 0.4303, 0.8376], ["O", 0.3265, 0.825, 0.9098], ["O", 0.1233, 0.848, 0.7239]]}, "structure_after_r2scan": {"lattice_angstrom": [[9.228, 5.328, 0.0], [-9.228, 5.328, 0.0], [0.0, 0.0, 43.922]], "sites_fractional": [["Si", 0.9994, 0.4984, 0.6254], ["Si", 0.1686, 0.8357, 0.624], ["Si", 0.0012, 0.9987, 0.6256], ["Si", 0.1675, 0.3345, 0.6247], ["Si", 0.3342, 0.6663, 0.6233], ["Si", 0.3334, 0.1656, 0.6239], ["Si", 0.5012, 0.4989, 0.6242], ["Si", 0.6691, 0.8324, 0.6232], ["Si", 0.5004, 0.004, 0.6237], ["Si", 0.6684, 0.3346, 0.6233], ["Si", 0.8357, 0.667, 0.6236], ["Si", 0.8355, 0.1652, 0.625], ["C", 0.167, 0.6664, 0.6107], ["C", 0.3342, 0.0015, 0.609], ["C", 0.1664, 0.1663, 0.6108], ["C", 0.335, 0.4998, 0.6098], ["C", 0.5017, 0.8349, 0.6101], ["C", 0.5, 0.3327, 0.6099], ["C", 0.6668, 0.6652, 0.6096], ["C", 0.8356, 0.9995, 0.6104], ["C", 0.6701, 0.1682, 0.61], ["C", 0.8349, 0.5005, 0.6096], ["C", 0.0011, 0.8344, 0.6098], ["C", 0.0006, 0.3324, 0.6103], ["Si", 0.1663, 0.6663, 0.5672], ["Si", 0.3334, 0.0004, 0.5665], ["Si", 0.1661, 0.1662, 0.5672], ["Si", 0.3336, 0.4998, 0.5668], ["Si", 0.5002, 0.8336, 0.5668], ["Si", 0.4998, 0.3332, 0.5667], ["Si", 0.6663, 0.666, 0.5666], ["Si", 0.8342, 0.0001, 0.567], ["Si", 0.6677, 0.1671, 0.5669], ["Si", 0.8338, 0.5, 0.5668], ["Si", 0.0002, 0.8339, 0.5669], ["Si", 0.9999, 0.333, 0.5672], ["C", 0.1667, 0.5, 0.5524], ["C", 0.3333, 0.8333, 0.5524], ["C", 0.1667, 1.0, 0.5524], ["C", 0.3333, 0.3333, 0.5524], ["C", 0.5, 0.6667, 0.5524], ["C", 0.5, 0.1667, 0.5524], ["C", 0.6667, 0.5, 0.5524], ["C", 0.8333, 0.8333, 0.5524], ["C", 0.6667, 1.0, 0.5524], ["C", 0.8333, 0.3333, 0.5524], ["C", 0.0, 0.6667, 0.5524], ["C", 0.0, 0.1667, 0.5524], ["Si", 0.1667, 0.5, 0.5093], ["Si", 0.3333, 0.8333, 0.5093], ["Si", 0.1667, 1.0, 0.5093], ["Si", 0.3333, 0.3333, 0.5093], ["Si", 0.5, 0.6667, 0.5093], ["Si", 0.5, 0.1667, 0.5093], ["Si", 0.6667, 0.5, 0.5093], ["Si", 0.8333, 0.8333, 0.5093], ["Si", 0.6667, 1.0, 0.5093], ["Si", 0.8333, 0.3333, 0.5093], ["Si", 0.0, 0.6667, 0.5093], ["Si", 0.0, 0.1667, 0.5093], ["C", 0.1667, 0.6667, 0.4949], ["C", 0.3333, 0.0, 0.4949], ["C", 0.1667, 0.1667, 0.4949], ["C", 0.3333, 0.5, 0.4949], ["C", 0.5, 0.8333, 0.4949], ["C", 0.5, 0.3333, 0.4949], ["C", 0.6667, 0.6667, 0.4949], ["C", 0.8333, 0.0, 0.4949], ["C", 0.6667, 0.1667, 0.4949], ["C", 0.8333, 0.5, 0.4949], ["C", 0.0, 0.8333, 0.4949], ["C", 0.0, 0.3333, 0.4949], ["Si", 0.1667, 0.6667, 0.4519], ["Si", 0.3333, 0.0, 0.4519], ["Si", 0.1667, 0.1667, 0.4519], ["Si", 0.3333, 0.5, 0.4519], ["Si", 0.5, 0.8333, 0.4519], ["Si", 0.5, 0.3333, 0.4519], ["Si", 0.6667, 0.6667, 0.4519], ["Si", 0.8333, 0.0, 0.4519], ["Si", 0.6667, 0.1667, 0.4519], ["Si", 0.8333, 0.5, 0.4519], ["Si", 0.0, 0.8333, 0.4519], ["Si", 0.0, 0.3333, 0.4519], ["C", 1.0, 0.5, 0.4377], ["C", 0.1667, 0.8333, 0.4377], ["C", 0.0, 0.0, 0.4377], ["C", 0.1667, 0.3333, 0.4377], ["C", 0.3333, 0.6667, 0.4377], ["C", 0.3333, 0.1667, 0.4377], ["C", 0.5, 0.5, 0.4377], ["C", 0.6667, 0.8333, 0.4377], ["C", 0.5, 1.0, 0.4377], ["C", 0.6667, 0.3333, 0.4377], ["C", 0.8333, 0.6667, 0.4377], ["C", 0.8333, 0.1667, 0.4377], ["Si", 1.0, 0.5, 0.3946], ["Si", 0.1667, 0.8333, 0.3946], ["Si", 0.0, 0.0, 0.3946], ["Si", 0.1667, 0.3333, 0.3946], ["Si", 0.3333, 0.6667, 0.3946], ["Si", 0.3333, 0.1667, 0.3946], ["Si", 0.5, 0.5, 0.3946], ["Si", 0.6667, 0.8333, 0.3946], ["Si", 0.5, 1.0, 0.3946], ["Si", 0.6667, 0.3333, 0.3946], ["Si", 0.8333, 0.6667, 0.3946], ["Si", 0.8333, 0.1667, 0.3946], ["C", 0.1667, 0.6667, 0.3803], ["C", 0.3333, 0.0, 0.3803], ["C", 0.1667, 0.1667, 0.3803], ["C", 0.3333, 0.5, 0.3803], ["C", 0.5, 0.8333, 0.3803], ["C", 0.5, 0.3333, 0.3803], ["C", 0.6667, 0.6667, 0.3803], ["C", 0.8333, 0.0, 0.3803], ["C", 0.6667, 0.1667, 0.3803], ["C", 0.8333, 0.5, 0.3803], ["C", 0.0, 0.8333, 0.3803], ["C", 0.0, 0.3333, 0.3803], ["H", 0.1667, 0.6667, 0.3559], ["H", 0.3333, 0.0, 0.3559], ["H", 0.1667, 0.1667, 0.3559], ["H", 0.3333, 0.5, 0.3559], ["H", 0.5, 0.8333, 0.3559], ["H", 0.5, 0.3333, 0.3559], ["H", 0.6667, 0.6667, 0.3559], ["H", 0.8333, 0.0, 0.3559], ["H", 0.6667, 0.1667, 0.3559], ["H", 0.8333, 0.5, 0.3559], ["H", 0.0, 0.8333, 0.3559], ["H", 0.0, 0.3333, 0.3559], ["Si", 0.9968, 0.4973, 0.0006], ["Si", 0.1643, 0.8337, 0.0008], ["Si", 0.9996, 0.9978, 0.9998], ["Si", 0.1631, 0.3306, 0.9995], ["Si", 0.331, 0.6673, 0.9993], ["Si", 0.332, 0.167, 0.9995], ["Si", 0.4998, 0.4998, 0.9991], ["Si", 0.6625, 0.8332, 0.9999], ["Si", 0.4987, 0.0011, 0.0001], ["Si", 0.6667, 0.3326, 0.9993], ["Si", 0.8341, 0.6681, 0.9993], ["Si", 0.829, 0.1636, 0.0011], ["C", 0.165, 0.6652, 0.014], ["C", 0.3322, 0.001, 0.0139], ["C", 0.1655, 0.1668, 0.014], ["C", 0.3317, 0.4995, 0.0125], ["C", 0.4967, 0.8325, 0.0141], ["C", 0.4992, 0.3337, 0.0135], ["C", 0.6649, 0.6667, 0.0134], ["C", 0.8313, 0.9973, 0.0138], ["C", 0.6646, 0.166, 0.0147], ["C", 0.8327, 0.5002, 0.0139], ["C", 0.9989, 0.833, 0.0148], ["C", 0.9984, 0.3317, 0.0143], ["Si", 0.1664, 0.6663, 0.0573], ["Si", 0.3332, 0.0005, 0.0571], ["Si", 0.1665, 0.1667, 0.0571], ["Si", 0.3331, 0.4999, 0.0568], ["Si", 0.4992, 0.833, 0.0572], ["Si", 0.4999, 0.3334, 0.0569], ["Si", 0.6664, 0.6666, 0.0569], ["Si", 0.8328, 0.999, 0.0571], ["Si", 0.6661, 0.1666, 0.0574], ["Si", 0.8333, 0.5, 0.057], ["Si", 0.9997, 0.8332, 0.0574], ["Si", 0.9998, 0.333, 0.0574], ["C", 0.1667, 0.5, 0.0715], ["C", 0.3333, 0.8333, 0.0715], ["C", 0.1667, 1.0, 0.0715], ["C", 0.3333, 0.3333, 0.0715], ["C", 0.5, 0.6667, 0.0715], ["C", 0.5, 0.1667, 0.0715], ["C", 0.6667, 0.5, 0.0715], ["C", 0.8333, 0.8333, 0.0715], ["C", 0.6667, 1.0, 0.0715], ["C", 0.8333, 0.3333, 0.0715], ["C", 0.0, 0.6667, 0.0715], ["C", 0.0, 0.1667, 0.0715], ["Si", 0.1667, 0.5, 0.1147], ["Si", 0.3333, 0.8333, 0.1147], ["Si", 0.1667, 1.0, 0.1147], ["Si", 0.3333, 0.3333, 0.1147], ["Si", 0.5, 0.6667, 0.1147], ["Si", 0.5, 0.1667, 0.1147], ["Si", 0.6667, 0.5, 0.1147], ["Si", 0.8333, 0.8333, 0.1147], ["Si", 0.6667, 1.0, 0.1147], ["Si", 0.8333, 0.3333, 0.1147], ["Si", 0.0, 0.6667, 0.1147], ["Si", 0.0, 0.1667, 0.1147], ["C", 0.1667, 0.6667, 0.129], ["C", 0.3333, 0.0, 0.129], ["C", 0.1667, 0.1667, 0.129], ["C", 0.3333, 0.5, 0.129], ["C", 0.5, 0.8333, 0.129], ["C", 0.5, 0.3333, 0.129], ["C", 0.6667, 0.6667, 0.129], ["C", 0.8333, 0.0, 0.129], ["C", 0.6667, 0.1667, 0.129], ["C", 0.8333, 0.5, 0.129], ["C", 0.0, 0.8333, 0.129], ["C", 0.0, 0.3333, 0.129], ["Si", 0.1667, 0.6667, 0.172], ["Si", 0.3333, 0.0, 0.172], ["Si", 0.1667, 0.1667, 0.172], ["Si", 0.3333, 0.5, 0.172], ["Si", 0.5, 0.8333, 0.172], ["Si", 0.5, 0.3333, 0.172], ["Si", 0.6667, 0.6667, 0.172], ["Si", 0.8333, 0.0, 0.172], ["Si", 0.6667, 0.1667, 0.172], ["Si", 0.8333, 0.5, 0.172], ["Si", 0.0, 0.8333, 0.172], ["Si", 0.0, 0.3333, 0.172], ["C", 1.0, 0.5, 0.1862], ["C", 0.1667, 0.8333, 0.1862], ["C", 0.0, 0.0, 0.1862], ["C", 0.1667, 0.3333, 0.1862], ["C", 0.3333, 0.6667, 0.1862], ["C", 0.3333, 0.1667, 0.1862], ["C", 0.5, 0.5, 0.1862], ["C", 0.6667, 0.8333, 0.1862], ["C", 0.5, 1.0, 0.1862], ["C", 0.6667, 0.3333, 0.1862], ["C", 0.8333, 0.6667, 0.1862], ["C", 0.8333, 0.1667, 0.1862], ["Si", 1.0, 0.5, 0.2293], ["Si", 0.1667, 0.8333, 0.2293], ["Si", 0.0, 0.0, 0.2293], ["Si", 0.1667, 0.3333, 0.2293], ["Si", 0.3333, 0.6667, 0.2293], ["Si", 0.3333, 0.1667, 0.2293], ["Si", 0.5, 0.5, 0.2293], ["Si", 0.6667, 0.8333, 0.2293], ["Si", 0.5, 1.0, 0.2293], ["Si", 0.6667, 0.3333, 0.2293], ["Si", 0.8333, 0.6667, 0.2293], ["Si", 0.8333, 0.1667, 0.2293], ["C", 0.1667, 0.6667, 0.2437], ["C", 0.3333, 0.0, 0.2437], ["C", 0.1667, 0.1667, 0.2437], ["C", 0.3333, 0.5, 0.2437], ["C", 0.5, 0.8333, 0.2437], ["C", 0.5, 0.3333, 0.2437], ["C", 0.6667, 0.6667, 0.2437], ["C", 0.8333, 0.0, 0.2437], ["C", 0.6667, 0.1667, 0.2437], ["C", 0.8333, 0.5, 0.2437], ["C", 0.0, 0.8333, 0.2437], ["C", 0.0, 0.3333, 0.2437], ["H", 0.1667, 0.6667, 0.268], ["H", 0.3333, 0.0, 0.268], ["H", 0.1667, 0.1667, 0.268], ["H", 0.3333, 0.5, 0.268], ["H", 0.5, 0.8333, 0.268], ["H", 0.5, 0.3333, 0.268], ["H", 0.6667, 0.6667, 0.268], ["H", 0.8333, 0.0, 0.268], ["H", 0.6667, 0.1667, 0.268], ["H", 0.8333, 0.5, 0.268], ["H", 0.0, 0.8333, 0.268], ["H", 0.0, 0.3333, 0.268], ["O", 0.8033, 0.834, 0.8929], ["Hf", 0.9799, 0.6308, 0.8116], ["O", 0.9302, 0.2785, 0.7903], ["O", 0.6705, 0.3307, 0.9627], ["O", 0.5043, 0.2029, 0.8955], ["O", 0.6729, 0.8285, 0.6612], ["Hf", 0.0898, 0.2527, 0.8119], ["O", 0.4944, 0.3379, 0.7761], ["O", 0.01, 0.8006, 0.847], ["O", 0.3231, 0.3117, 0.9109], ["Hf", 0.0859, 0.9715, 0.8155], ["O", 0.8306, 0.6714, 0.6604], ["O", 0.5033, 0.4944, 0.6628], ["Hf", 0.4597, 0.1529, 0.8027], ["O", 0.1367, 0.4907, 0.9109], ["O", 0.1559, 0.3278, 0.9609], ["O", 0.2973, 0.006, 0.8393], ["O", 0.3359, 0.1672, 0.6619], ["O", 0.8586, 0.491, 0.8551], ["Hf", 0.1729, 0.9804, 0.6931], ["In", 0.5058, 0.8543, 0.6839], ["O", 0.4579, 0.5915, 0.83], ["In", 0.5291, 0.3328, 0.9327], ["In", 0.2297, 0.7789, 0.754], ["Hf", 0.5636, 0.0618, 0.7418], ["O", 0.9943, 0.4922, 0.6622], ["O", 0.0912, 0.0935, 0.7211], ["Hf", 0.8389, 0.0578, 0.8802], ["O", 0.5037, 0.3233, 0.8372], ["O", 0.161, 0.8254, 0.9637], ["O", 0.1868, 0.3348, 0.7711], ["O", 0.1422, 0.1501, 0.8465], ["O", 0.0035, 0.0005, 0.6641], ["In", 0.3278, 0.4946, 0.9303], ["O", 0.2459, 0.1273, 0.7905], ["O", 0.0645, 0.8099, 0.7885], ["O", 0.6151, 0.6487, 0.7744], ["O", 0.3269, 0.67, 0.9602], ["Hf", 0.6984, 0.6748, 0.6908], ["O", 0.6483, 0.9777, 0.9], ["O", 0.0064, 0.1561, 0.9118], ["O", 0.3624, 0.3665, 0.7148], ["O", 0.3291, 0.1731, 0.9617], ["Hf", 0.8432, 0.669, 0.8777], ["Hf", 0.2635, 0.2171, 0.7472], ["O", 0.4198, 0.8543, 0.7277], ["Hf", 0.9636, 0.3022, 0.935], ["O", 0.7208, 0.937, 0.8428], ["Hf", 0.5065, 0.8687, 0.9316], ["Hf", 0.5845, 0.5172, 0.8082], ["O", 0.3902, 0.7112, 0.7781], ["O", 0.8381, 0.6747, 0.9626], ["O", 0.1097, 0.5835, 0.7859], ["O", 0.2027, 0.5324, 0.7238], ["In", 0.7078, 0.4174, 0.7528], ["O", 0.5008, 0.5029, 0.9604], ["Hf", 0.5013, 0.3035, 0.6917], ["Hf", 0.1576, 0.1091, 0.931], ["O", 0.6133, 0.1352, 0.8328], ["Hf", 0.7547, 0.1018, 0.8075], ["O", 0.7775, 0.5249, 0.7963], ["Hf", 0.5775, 0.75, 0.8616], ["Hf", 0.3083, 0.4974, 0.6914], ["O", 0.6806, 0.9974, 0.7146], ["Hf", 0.1361, 0.6763, 0.935], ["In", 0.8425, 0.3402, 0.6899], ["O", 0.6635, 0.3355, 0.6608], ["O", 0.0046, 0.4916, 0.9622], ["O", 0.6578, 0.9683, 0.7729], ["O", 0.5089, 0.6701, 0.7095], ["O", 0.6516, 0.2092, 0.7777], ["O", 0.9445, 0.2417, 0.7199], ["O", 0.1919, 0.002, 0.8984], ["O", 0.3447, 0.6639, 0.6611], ["O", 0.1735, 0.854, 0.6604], ["Hf", 0.3029, 0.6411, 0.8186], ["O", 0.6445, 0.8293, 0.9618], ["O", 0.701, 0.6482, 0.8455], ["In", 0.0232, 0.4343, 0.867], ["O", 0.1397, 0.6575, 0.8446], ["O", 0.3633, 0.1245, 0.7203], ["O", 0.8307, 0.1656, 0.9641], ["O", 0.4976, 0.0112, 0.6605], ["O", 0.9127, 0.2105, 0.8464], ["In", 0.3324, 0.2001, 0.8691], ["O", 0.9051, 0.4652, 0.7352], ["O", 0.8044, 0.8436, 0.7176], ["O", 0.9481, 0.0374, 0.8034], ["O", 0.8393, 0.1582, 0.6629], ["O", 0.4118, 0.7902, 0.8517], ["O", 0.6885, 0.5282, 0.9067], ["O", 0.5034, 0.6797, 0.9082], ["O", 0.8449, 0.2771, 0.8975], ["O", 0.0124, 0.0003, 0.9629], ["O", 0.0337, 0.698, 0.9], ["Hf", 0.0397, 0.4016, 0.7504], ["O", 0.6533, 0.4958, 0.7141], ["In", 0.6971, 0.6968, 0.9351], ["In", 0.673, 0.2915, 0.8661], ["Hf", 0.2226, 0.8451, 0.8707], ["O", 0.3919, 0.9854, 0.7749], ["O", 0.6394, 0.2437, 0.7157], ["O", 0.4996, 0.9944, 0.963], ["O", 0.1783, 0.3474, 0.6619], ["Hf", 0.8896, 0.0486, 0.6992], ["Hf", 0.5664, 0.7735, 0.751], ["O", 0.1763, 0.4375, 0.8367], ["O", 0.3163, 0.8141, 0.9096], ["O", 0.1281, 0.8363, 0.7232]]}, "definitions": "The barrier for holes is the channel's valence edge less the insulator's, and that for electrons is the insulator's conduction edge less the channel's. By our own rule, the glass's valence edge passes over one filled level for every 20 anions, which in oxides usually puts it 0.2 to 0.7 eV under the highest, and with nitrogen can put it further. Its conduction edge passes over up to as many empty levels that are spread over fewer than ten atoms.", "run_times": ["r²SCAN and HSE06 on the channel's crystal (8 atoms): 8 s on 16 vCPUs (Intel Xeon).", "melt, quench and vibrations of the glass with PET-MAD, 6 runs (114 atoms): 968 to 2,428 s each on 4 vCPUs (AMD EPYC, Intel Xeon).", "r²SCAN relaxation of the glass in the DFT code, 6 runs (114 atoms): 215 to 693 s each on 16 vCPUs (AMD EPYC, Intel Xeon).", "levels of the glass in the DFT code, once with HSE06 and twice with dielectric-dependent PBE0, 6 runs (114 atoms): 600 to 2,078 s each on 16 vCPUs (AMD EPYC, Intel Xeon).", "melt and quench of the insulator on the channel with PET-MAD, 10 runs (277 atoms): 1,181 to 1,720 s each on 16 vCPUs (AMD EPYC).", "r²SCAN relaxation of the stack in the DFT code, 10 runs (373 atoms): 213 to 654 s each on 16 vCPUs (AMD EPYC, Intel Xeon)."]}